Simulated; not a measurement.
{"material": "amorphous SiO₂/largely crystalline HfO₂ with an oxide layer of 75% Sm and 25% Rb", "family": "dipole layers between amorphous silica and largely crystalline hafnia", "design": {"dopant": "Rb", "codopant": "Sm", "share": 75}, "added_cations_1e14_per_cm2": {"Rb": 1.81, "Sm": 5.44}, "method": "Learned potentials made this structure. NEP89 quenched the two films, and PET-MAD relaxed them, and then, with every mass set to 25 u, melted the middle of the stack at 5000 K, held it at 3200 K for 4.5 ps, cooled it to 1400 K in 9 ps and then to 100 K, and relaxed it. r²SCAN in our DFT code at 500 eV (PAW, Γ point, dipole correction) then relaxed it for up to 12 steps, towards 0.12 eV/Å. Atoms tagged 0 stayed where the potentials put them, and those tagged 2 moved as one body. The undoped stacks' and crystalline oxides' values were calculated beforehand in our DFT code, with the same PAW files. A threshold shift is the vacuum step of a blank, which is the same stack with a layer of HfO₂, less this stack's. The learned potential is poor for open 4f shells, so it melted Y in place of Sm, and only the DFT relaxation tells the two apart. There Sm is trivalent, with its 4f electrons held in the core, so their levels are left out of the gap.", "check_against_measurements": "This method missed its check: for six elements, differences between mean shifts were 0.32 V off, where 0.25 was allowed and predicting no change gives 0.44. That supports a large change's direction, and not its size. The other quantities are unchecked. No measured shift was compared for Rb. No measured shift was compared for Sm.", "limits": "There is no silicon channel, gate metal or fixed charge, and the layer was put at the interface by hand. The potentials have no explicit long-range electrostatics. PET-MAD's energies favour large dipoles more than r²SCAN's do, so it probably exaggerates differences between layers. The slab's free faces can set its gap. The melt's height is fixed by an assumed volume for each oxide, which the added thickness mostly repeats.", "note": "This is one small glass. Its step scatters from glass to glass by 0.6 to 1.2 V, depending on the layer, so only the mean of many is a prediction. A state's shares are as our DFT code divides it among the atoms, and another division would give other shares.", "caution": "Some of these results are doubtful; see the notes after them.", "zero_of_the_shifts": "The blank only adds HfO₂ to HfO₂, which should shift nothing, yet its vacuum step lies 0.26 ± 0.05 V from that of the stack with no layer, for an unknown cause. So the zero of these shifts is unsure by about that much, and those from the blank were mostly more negative than the measured ones.", "threshold_shift_of_all_cells_V": {"mean": -0.799, "standard_error": 0.088, "cells": 126, "mean_from_the_stack_with_no_layer": -0.53}, "r2SCAN": {"vacuum_step_hafnia_less_silica_eV": 0.113, "slab_gap_eV": 3.924, "highest_filled_state_shares": {"O": 0.93, "Si": 0.0, "Hf": 0.03, "Sm": 0.02, "Rb": 0.01}, "lowest_empty_state_shares": {"O": 0.7, "Si": 0.25, "Hf": 0.0, "Sm": 0.03, "Rb": 0.03}, "threshold_shift_V": -1.216, "largest_force_left_eV_per_angstrom": 0.371, "dopants": {"Rb": {"effective_coordination_number": 5.46, "oxygen_bond_angstrom": 2.925, "share_of_its_oxygens_on_Si": 0.69, "share_of_its_oxygens_on_Hf": 0.31}, "Sm": {"effective_coordination_number": 4.91, "oxygen_bond_angstrom": 2.299, "share_of_its_oxygens_on_Si": 0.45, "share_of_its_oxygens_on_Hf": 0.5}}, "Si_O_Si_bridges": 44, "oxygens_on_one_Si": 8, "O_O_bonds": 0}, "structure_from_the_learned_potentials": {"cell_angstrom": [10.5, 10.5, 29.0], "elements": "O Si O Si O O Si Si O Si O Si O O O O Si O O O O Si Si O O O Si O O O O O Si O O O O Si O O O O Si O O Si Si Si O O O Si O O Si O O O O O O Si Si O O O O O Si Si Si Si O O O O O Hf O Hf O Hf O O O O Hf O O O Hf O O O Hf Hf O O O O O Hf O O O Hf O O O O O Hf Hf Hf Hf Hf Hf O O Hf O O O O Hf Hf O Hf O O Hf O Hf O O O O Hf Hf Hf O O O O Sm O Sm O O Sm Sm O O O Rb O Sm O Rb O O Sm", "tags": "110001111000001110101000011001101010100010010100000011001001111111111100121211121111221212211211111221221222122112122122212212122222111122121211111111111111111111", "positions_angstrom": [[1.606, 2.128, 11.556], [4.69, 1.145, 12.837], [5.775, 4.204, 5.463], [0.482, 7.724, 6.106], [7.397, 4.171, 7.473], [2.897, 3.433, 9.764], [7.009, 9.858, 11.838], [2.726, 9.1, 12.623], [7.488, 4.223, 14.071], [7.151, 4.893, 6.026], [1.87, 5.605, 8.342], [2.647, 4.184, 8.352], [4.549, 8.046, 6.364], [10.038, 4.964, 7.338], [7.17, 2.409, 9.58], [5.882, 6.112, 13.268], [5.655, 7.377, 9.669], [0.224, 9.252, 5.562], [7.29, 7.681, 9.688], [6.677, 8.81, 7.477], [6.146, 0.586, 12.457], [1.114, 0.074, 6.015], [10.056, 5.0, 5.707], [2.691, 8.866, 8.267], [0.391, 0.531, 7.383], [0.33, 4.467, 12.144], [2.93, 2.04, 10.595], [0.072, 7.45, 7.682], [1.223, 1.496, 5.233], [10.25, 5.979, 9.92], [1.256, 9.305, 13.173], [8.544, 4.627, 5.202], [3.357, 9.525, 9.609], [0.797, 4.043, 5.226], [2.706, 4.065, 13.196], [3.434, 2.932, 5.518], [7.279, 10.041, 10.208], [5.918, 7.465, 6.995], [4.088, 4.281, 7.617], [10.306, 6.548, 5.224], [2.634, 9.017, 10.968], [8.363, 1.619, 7.568], [0.286, 5.98, 8.362], [9.201, 3.733, 10.214], [2.669, 10.062, 6.068], [7.549, 5.671, 13.431], [9.507, 0.617, 8.19], [7.537, 9.067, 8.823], [5.611, 6.534, 8.288], [2.092, 7.518, 6.054], [8.942, 9.605, 8.295], [4.738, 3.371, 6.42], [8.63, 1.798, 11.94], [9.684, 1.201, 9.682], [7.131, 2.637, 7.957], [1.788, 3.089, 7.48], [8.454, 5.664, 11.985], [5.706, 2.26, 7.191], [6.842, 6.506, 6.058], [6.077, 8.549, 12.232], [3.146, 0.662, 9.675], [8.603, 2.241, 10.423], [5.118, 7.245, 12.405], [5.002, 6.597, 10.901], [4.202, 2.034, 11.598], [4.862, 8.847, 9.585], [8.3, 9.635, 12.795], [3.67, 7.753, 12.992], [1.373, 3.323, 12.752], [9.658, 4.954, 11.131], [1.808, 2.898, 5.842], [3.081, 8.616, 6.702], [0.022, 0.424, 18.007], [2.132, 8.992, 23.794], [7.431, 0.15, 18.101], [5.632, 8.99, 23.79], [5.621, 7.962, 19.768], [0.4, 6.896, 19.656], [9.121, 7.95, 19.71], [3.883, 2.593, 23.356], [3.609, 3.174, 18.795], [4.117, 1.475, 19.652], [5.704, 9.415, 16.037], [5.763, 2.674, 19.884], [3.885, 4.062, 21.965], [7.384, 4.061, 21.974], [5.632, 4.149, 18.423], [2.141, 6.55, 23.738], [2.125, 8.039, 19.92], [0.382, 4.065, 21.977], [7.382, 2.588, 23.36], [0.498, 8.301, 18.035], [5.681, 0.113, 20.093], [9.132, 6.548, 23.745], [3.848, 6.939, 19.62], [0.192, 1.457, 19.706], [4.454, 0.615, 17.872], [7.327, 8.096, 17.927], [2.139, 5.448, 20.087], [2.136, 3.741, 23.786], [7.386, 1.336, 21.774], [5.738, 9.372, 18.226], [3.89, 6.591, 21.78], [0.375, 1.339, 21.779], [0.36, 5.554, 18.11], [5.635, 5.18, 22.262], [0.38, 9.311, 21.98], [7.385, 6.589, 21.783], [7.413, 5.352, 18.225], [3.881, 9.311, 21.973], [9.13, 3.74, 23.794], [9.148, 4.193, 18.464], [2.182, 4.452, 18.171], [3.884, 7.842, 23.367], [2.015, 9.543, 18.246], [0.382, 7.844, 23.374], [9.132, 5.181, 22.27], [2.08, 0.061, 16.458], [5.634, 1.297, 23.726], [7.382, 7.841, 23.37], [3.881, 1.336, 21.774], [9.111, 0.154, 20.145], [7.384, 9.308, 21.976], [5.634, 6.547, 23.74], [9.083, 9.317, 18.101], [0.381, 2.593, 23.364], [9.499, 3.659, 16.532], [5.633, 10.424, 22.257], [0.384, 6.592, 21.788], [9.13, 8.992, 23.798], [2.131, 10.428, 22.263], [5.63, 3.739, 23.787], [7.372, 6.822, 19.612], [9.209, 9.031, 16.16], [7.43, 2.882, 18.036], [9.18, 5.466, 20.152], [2.13, 1.301, 23.731], [9.131, 10.428, 22.264], [7.429, 1.496, 19.607], [2.135, 5.181, 22.264], [2.154, 0.454, 19.868], [9.128, 1.298, 23.737], [0.771, 2.953, 18.491], [5.587, 5.455, 20.103], [0.498, 2.041, 16.257], [2.283, 3.709, 16.255], [9.904, 0.722, 13.291], [3.896, 5.651, 18.019], [3.696, 10.351, 13.161], [4.06, 0.239, 15.756], [7.58, 8.82, 14.976], [4.681, 1.901, 14.279], [9.106, 2.718, 19.892], [9.047, 1.247, 15.134], [10.226, 8.542, 10.878], [8.135, 6.86, 14.327], [7.639, 2.886, 15.735], [0.74, 2.412, 13.946], [0.216, 6.705, 15.465], [5.516, 3.732, 16.431], [3.773, 8.549, 18.056], [3.971, 3.987, 14.942]]}, "structure_after_r2SCAN": {"cell_angstrom": [10.5, 10.5, 29.0], "elements": "O Si O Si O O Si Si O Si O Si O O O O Si O O O O Si Si O O O Si O O O O O Si O O O O Si O O O O Si O O Si Si Si O O O Si O O Si O O O O O O Si Si O O O O O Si Si Si Si O O O O O Hf O Hf O Hf O O O O Hf O O O Hf O O O Hf Hf O O O O O Hf O O O Hf O O O O O Hf Hf Hf Hf Hf Hf O O Hf O O O O Hf Hf O Hf O O Hf O Hf O O O O Hf Hf Hf O O O O Sm O Sm O O Sm Sm O O O Rb O Sm O Rb O O Sm", "tags": "110001111000001110101000011001101010100010010100000011001001111111111100121211121111221212211211111221221222122112122122212212122222111122121211111111111111111111", "positions_angstrom": [[1.854, 2.091, 11.543], [4.928, 1.231, 12.553], [5.775, 4.204, 5.463], [0.482, 7.724, 6.106], [7.397, 4.171, 7.473], [2.915, 3.463, 9.747], [7.182, 9.851, 11.751], [2.919, 9.217, 12.572], [7.357, 4.305, 14.131], [7.151, 4.893, 6.026], [1.87, 5.605, 8.342], [2.647, 4.184, 8.352], [4.549, 8.046, 6.364], [10.038, 4.964, 7.338], [7.218, 2.471, 9.581], [5.98, 6.17, 13.266], [5.687, 7.382, 9.665], [0.224, 9.252, 5.562], [7.322, 7.673, 9.67], [6.677, 8.81, 7.477], [6.39, 0.602, 12.373], [1.114, 0.074, 6.015], [10.056, 5.0, 5.707], [2.691, 8.866, 8.267], [0.391, 0.531, 7.383], [0.578, 4.517, 11.97], [3.086, 2.028, 10.475], [0.072, 7.45, 7.682], [1.223, 1.496, 5.233], [10.255, 6.025, 9.902], [1.442, 9.374, 13.118], [8.544, 4.627, 5.202], [3.419, 9.533, 9.562], [0.797, 4.043, 5.226], [2.999, 4.153, 13.063], [3.434, 2.932, 5.518], [7.274, 10.084, 10.112], [5.918, 7.465, 6.995], [4.088, 4.281, 7.617], [10.306, 6.548, 5.224], [2.746, 9.02, 10.928], [8.363, 1.619, 7.568], [0.286, 5.98, 8.362], [9.369, 3.732, 10.083], [2.669, 10.062, 6.068], [7.66, 5.686, 13.404], [9.507, 0.617, 8.19], [7.537, 9.067, 8.823], [5.611, 6.534, 8.288], [2.092, 7.518, 6.054], [8.942, 9.605, 8.295], [4.738, 3.371, 6.42], [8.727, 1.986, 11.937], [9.695, 1.182, 9.69], [7.131, 2.637, 7.957], [1.788, 3.089, 7.48], [8.532, 5.48, 11.969], [5.706, 2.26, 7.191], [6.842, 6.506, 6.058], [6.244, 8.564, 12.145], [3.158, 0.658, 9.537], [8.665, 2.306, 10.399], [5.245, 7.325, 12.395], [5.052, 6.63, 10.918], [4.509, 2.017, 11.215], [4.915, 8.855, 9.522], [8.569, 9.625, 12.527], [3.836, 7.885, 12.998], [1.657, 3.425, 12.637], [9.78, 4.917, 11.078], [1.808, 2.898, 5.842], [3.081, 8.616, 6.702], [0.632, 0.41, 17.758], [2.809, 8.928, 23.552], [8.096, 0.102, 17.877], [6.309, 8.925, 23.548], [6.303, 7.878, 19.556], [1.119, 6.868, 19.4], [9.784, 7.861, 19.41], [4.56, 2.528, 23.115], [4.211, 3.097, 18.606], [4.737, 1.461, 19.536], [6.308, 9.817, 15.911], [6.413, 2.623, 19.663], [4.562, 3.998, 21.724], [8.061, 3.996, 21.733], [6.24, 4.021, 18.206], [2.818, 6.484, 23.497], [2.868, 7.977, 19.706], [1.058, 4.0, 21.736], [8.058, 2.523, 23.119], [1.26, 8.333, 17.862], [6.388, 0.075, 19.886], [9.808, 6.484, 23.504], [4.54, 6.814, 19.346], [0.855, 1.392, 19.469], [4.793, 0.305, 17.954], [7.942, 8.068, 17.618], [2.835, 5.398, 19.798], [2.812, 3.676, 23.544], [8.063, 1.271, 21.533], [6.36, 9.322, 18.047], [4.567, 6.526, 21.538], [1.051, 1.274, 21.538], [1.03, 5.523, 17.842], [6.312, 5.115, 22.021], [1.056, 9.246, 21.739], [8.062, 6.524, 21.542], [8.012, 5.284, 17.922], [4.558, 9.246, 21.732], [9.807, 3.675, 23.552], [9.788, 4.136, 18.214], [2.82, 4.379, 17.885], [4.56, 7.777, 23.125], [2.856, 9.511, 18.018], [1.059, 7.779, 23.132], [9.809, 5.116, 22.028], [2.818, 0.163, 16.295], [6.31, 1.232, 23.484], [8.059, 7.776, 23.129], [4.558, 1.271, 21.533], [9.787, 0.094, 19.91], [8.061, 9.243, 21.734], [6.31, 6.482, 23.498], [9.796, 9.27, 17.89], [1.057, 2.528, 23.122], [10.063, 3.6, 16.273], [6.31, 10.36, 22.015], [1.061, 6.526, 21.547], [9.807, 8.927, 23.556], [2.807, 10.363, 22.021], [6.306, 3.674, 23.545], [8.033, 6.745, 19.325], [9.959, 8.875, 15.992], [8.034, 2.84, 17.815], [9.828, 5.405, 19.878], [2.807, 1.236, 23.489], [9.807, 10.363, 22.022], [8.092, 1.422, 19.387], [2.812, 5.116, 22.022], [2.776, 0.389, 19.706], [9.805, 1.233, 23.496], [1.41, 2.921, 18.258], [6.235, 5.351, 19.836], [1.179, 1.942, 16.043], [2.931, 3.626, 16.002], [10.298, 0.739, 12.983], [4.635, 5.473, 17.677], [3.875, 10.516, 12.874], [4.806, 0.915, 15.788], [8.155, 8.979, 14.944], [4.965, 2.167, 13.829], [9.758, 2.653, 19.621], [9.452, 0.956, 14.938], [10.444, 8.558, 10.742], [8.356, 6.863, 14.188], [8.188, 2.705, 15.524], [0.923, 2.586, 13.802], [0.636, 6.57, 15.191], [5.862, 3.031, 16.269], [4.483, 8.274, 17.777], [4.705, 4.228, 14.622]]}, "notes_on_the_results": {"known_limit": "Where our DFT code holds a lanthanide's 4f shell in the core, it uses pslibrary's PAW files with an added f projector. That projector was set by agreement with VASP, so a repeat in VASP isn't wholly independent. "}, "run_times": ["melt and quench of 2 cells with the learned potential PET-MAD, 64 runs (162 atoms): 2,104 to 6,999 s each on 4 vCPUs (AMD EPYC, Intel Xeon).", "r²SCAN relaxation in our DFT code, 127 runs (162 atoms): 196 to 1,359 s each on 16 vCPUs (AMD EPYC, Intel Xeon).", "HSE06 single point in our DFT code, 4 runs (162 atoms): 490 to 1,117 s each on 16 vCPUs (AMD EPYC, Intel Xeon)."]}